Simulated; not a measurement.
{"formula": "LaAuGa2Al", "space_group": "Imm2", "property": "relaxed structure and formation energy", "method": {"name": "r²SCAN", "program": "our DFT code", "known_error": "On alloys and other crystals with few anions or none in our tests, it missed measured formation enthalpies by 0.05 eV per atom and volumes by 1.5% on average. Its competing phases and elements may have used any of our builds. Put on one zero, their energies agreed within 0.13 meV per atom in nine of ten, but about one magnetic run in fifty ended in another state."}, "notes": ["A learned potential took the relaxation's first steps, and DFT finished it. No distortion of lower symmetry was looked for, except any that an order of spins or orbitals brings, so the crystal may be unstable against one.", "The values with spin–orbit coupling rest on a further run, with no atom moved. All the others leave it out. In our tests on six compounds, our DFT code and VASP differed by 0.01 eV per atom on average in the coupling's effect on the formation energy.", "The hull is built from a list of measured and predicted phases of these elements, in the same method. Most of those were relaxed by a learned potential and then loosely by DFT, which in a few left the potential's cell as it was.", "In our tests the cohesive energies of 22 transition metals missed by 0.4 eV per atom on average, and a compound carries its elements' errors in proportion.", "The states at the Fermi level are averaged over about 0.1 eV.", "A label such as Ga1 counts that element's sites, in the structure's order.", "The formation energy is relative to double hcp La, fcc Au, α-Ga and fcc Al.", "Our list of phases has no other structure of this formula, so none was compared."], "structure": {"cell": {"a": 4.324, "b": 4.365, "c": 10.877}, "sites": [["La", "2a", 0, 0, 0], ["Au", "2a", 0, 0, 0.36], ["Ga", "2a", 0, 0, 0.5932], ["Ga", "2b", 0, 0.5, 0.2345], ["Al", "2b", 0, 0.5, 0.7382]], "relaxed_in": "r²SCAN", "before_relaxation": {"source": "a calculated one from the Alexandria database", "space_group": "Imm2", "cell": {"a": 4.343, "b": 4.379, "c": 11.001}, "sites": [["La", "2a", 0, 0, 0], ["Au", "2a", 0, 0, 0.3613], ["Ga", "2a", 0, 0, 0.5927], ["Ga", "2b", 0, 0.5, 0.2344], ["Al", "2b", 0, 0.5, 0.738]]}}, "values": {"formation_energy_eV_per_atom": -0.749, "energy_above_hull_meV_per_atom": 0, "cohesive_energy_eV_per_atom": 4.07, "band_gap_eV": 0.0, "states_at_fermi_level_per_eV_per_atom": 0.24, "unenhanced_sommerfeld_coefficient_mJ_per_K2_per_mol_of_atoms": 0.57, "density_g_per_cm3": 8.13, "volume_Å3_per_atom": 20.53, "magnetic_order": "none", "formation_energy_with_spin_orbit_eV_per_atom": -0.768, "band_gap_with_spin_orbit_eV": 0.0, "states_at_fermi_level_with_spin_orbit_per_eV_per_atom": 0.24, "dimensions_of_bonding": 3, "is_polar": true, "nearest_neighbours_Å": {"Au–Al": 2.54, "Au–Ga": 2.54, "La–Ga": 3.23}, "neighbours": {"La": "8 Ga (4 at 3.23, 2 at 3.36 and 2 at 3.61 Å), 4 Al (2 at 3.37 and 2 at 3.59 Å) and 4 Au at 3.43 Å", "Au": "2 Al at 2.54 Å, 3 Ga (1 at 2.54 and 2 at 2.57 Å) and 4 La at 3.43 Å", "Ga1": "1 Au at 2.54 Å, 2 Ga at 2.65 Å, 2 Al at 2.69 Å and 4 La at 3.23 Å", "Ga2": "2 Au at 2.57 Å, 2 Ga at 2.65 Å, 4 Al at 3.07 Å and 4 La (2 at 3.36 and 2 at 3.61 Å) [distorted cuboctahedron]", "Al": "2 Au at 2.54 Å, 6 Ga (2 at 2.69 and 4 at 3.07 Å) and 4 La (2 at 3.37 and 2 at 3.59 Å) [distorted cuboctahedron]"}, "lowest_mixture_of_other_formulas": [{"formula": "LaAuGa3", "space_group": "I4mm", "share_of_atoms": 0.361, "formation_energy_eV_per_atom": -0.729, "structure_is_by_analogy": true}, {"formula": "La2Au3GaAl4", "space_group": "P-4m2", "share_of_atoms": 0.278, "formation_energy_eV_per_atom": -0.798, "structure_is_from": "Alexandria"}, {"formula": "La3Ga8", "space_group": "Immm", "share_of_atoms": 0.183, "formation_energy_eV_per_atom": -0.727, "structure_is_from": "Alexandria"}, {"formula": "LaAu2GaAl4", "space_group": "P4/nmm", "share_of_atoms": 0.178, "formation_energy_eV_per_atom": -0.668, "structure_is_by_analogy": true}], "energy_above_that_mixture_meV_per_atom": -12}, "notes_on_the_results": {"notes": ["The relaxed crystal is itself among the listed phases, one from Alexandria.", "No lower state came from starting with parallel spins."]}, "run_times": {"relaxation_and_ground_state": ["The learned potential PET-MAD, first guess at the structure, which DFT may not use (5 atoms): 11 s on 4 vCPUs (AMD EPYC).", "Our DFT code, r²SCAN single point, 5 runs (5 atoms): from 11 s (320 k-points, light settings) to 16 s (864 k-points) on 4 vCPUs (AMD EPYC), summing to 64 s.", "Our DFT code, r²SCAN relaxation (5 atoms, 432 k-points, 5 steps): 21 s on 4 vCPUs (AMD EPYC).", "Our DFT code, r²SCAN relaxation (5 atoms, 864 k-points, 4 steps): 10 s on 16 vCPUs (AMD EPYC).", "Our DFT code, r²SCAN single point with band energies (5 atoms, 480 k-points, bands at 327 k-points): 26 s on 4 vCPUs (AMD EPYC).", "Our DFT code, r²SCAN single point with density of states (5 atoms, 243 k-points, 1,944-point k-mesh for the density of states): 16 s on 4 vCPUs (AMD EPYC).", "Our DFT code, r²SCAN+SOC single point with density of states (5 atoms, 243 k-points, 1,944-point k-mesh for the density of states): 26 s on 16 vCPUs (AMD EPYC).", "Together these used 19 vCPU-minutes."]}}